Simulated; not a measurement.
{"formula": "MgHfIrPt", "space_group": "I-4m2", "property": "plasma frequency and Fermi velocity", "method": {"name": "r²SCAN", "program": "The DFT code and BoltzTraP2 26.3.1", "known_error": "In our tests on 28 metals, its plasma frequencies missed the measured ones by 13% in the median and were mostly too high, most of all in the magnets Fe and FeSn, at 1.7 and 2.6 times the measured."}, "notes": ["BoltzTraP2 interpolated the bands from 652 irreducible k-points. The sums over the Fermi surface are at 300 K, without spin–orbit coupling. The plasma frequency is Drude's, unscreened. All electrons are taken to have one mean free path λ, which isn't calculated. Correlations that make electrons heavier are left out."], "caution": "Some of these results are doubtful; see the notes after them.", "structure": {"cell": {"a": 4.293, "c": 7.105}, "sites": [["Mg", "2a", 0, 0, 0], ["Hf", "2b", 0, 0, 0.5], ["Ir", "2c", 0, 0.5, 0.25], ["Pt", "2d", 0, 0.5, 0.75]], "relaxed_in": "r²SCAN", "starting_structure": "a calculated one from the Alexandria database"}, "values": {"plasma_frequency_eV": 5.25, "rms_fermi_velocity_1e5_m_per_s": 8.75, "resistivity_times_mean_free_path_1e-16_ohm_m2": 15.8, "lowest_plasma_frequency_eV": 2.18, "highest_plasma_frequency_eV": 8.56, "resistivity_times_mean_free_path_along_best_axis_1e-16_ohm_m2": 6.07, "resistivity_times_mean_free_path_along_worst_axis_1e-16_ohm_m2": 80.5}, "ground_state": {"method": "r²SCAN", "program": "dft", "energy_above_hull_meV_per_atom": 23, "magnetic_order": "none"}, "notes_on_the_results": {"notes": ["The plasma frequency is 2.18 eV in the ab plane and 8.56 along c, with a root mean square of 5.25. On their own k-mesh, these sums have 0.23 states per eV and atom at the Fermi level.", "The resistivity times λ is 80.5 × 10⁻¹⁶ Ω m² in the ab plane and 6.07 along c, with a harmonic mean of 15.8.", "Its free electrons move almost only along one direction. Such a metal often opens a gap by a Peierls distortion, which needs a larger cell or less symmetry than the relaxation allows."]}, "run_times": {"this_property": ["r²SCAN single point with band energies, 5 runs (4 atoms, 9×9×9 k-mesh): from 15 s (bands at 114 k-points) to 25 s (bands at 320 k-points) on 4 vCPUs (AMD EPYC), summing to 1.8 min.", "BoltzTraP2, band interpolation and Boltzmann transport, 3 runs (4 atoms, 4 bands): from 9 s (114 irreducible k-points) to 9 s (652 irreducible k-points) on 4 vCPUs (AMD EPYC), summing to 27 s.", "Together these used 8.9 vCPU-minutes."]}}